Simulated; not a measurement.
{"material": "SrSn₀.₅Ti₀.₅O₃/Sr₀.₅Pb₀.₅TiO₃ on SrTiO₃(001)", "family": "junctions of perovskite oxides", "design": {"substrate": "SrTiO3", "face": "001", "first": "SrSn0.5Ti0.5O3", "second": "Sr0.5Pb0.5TiO3"}, "junction": "SrSn₀.₅Ti₀.₅O₃/Sr₀.₅Pb₀.₅TiO₃ on SrTiO₃(001)", "structure": "perovskite", "substrate": "SrTiO₃", "face": "(001)", "method": {"program": "dft", "version": "0.2.0 for most permittivities and relaxations of superlattices", "settings": "PAW at 520 eV. Each layer is relaxed in r²SCAN as a strained bulk crystal. Its band edges are those of a dielectric-dependent hybrid, which is PBE0 with its share of exact exchange set once to the inverse of the layer's electronic permittivity in r²SCAN. r²SCAN adds the shifts from a finer k-mesh and from spin–orbit coupling. The potentials at the atoms of an r²SCAN superlattice line up the two layers, whose middles are held while the interfaces relax, and the barriers are the mean of its two interfaces'."}, "check_against_measurements": {"summary": "The barrier for holes was compared with five measured junctions (Schafranek et al., 2011; Treske et al., 2015; Baniecki et al., 2017; Kim et al., 2019; Hoffmann et al., 2026), which are too few for a verdict. Two of the five are photoemission values that their authors think 0.3 and 0.4 eV too small, and two more junctions were left out since laboratories disagree. Its mean error was 0.58 eV in a value, more than the measured values' mean size of 0.34 eV, and 0.43 eV in a change between two junctions, which beats predicting no change (0.73 eV) only through one of the five. Two barriers calculated as 1.1 eV were measured as 0.16 and 0.30 eV, and one calculated as −0.54 eV as 0.15 eV. HSE06, which hadn't been chosen beforehand, did better on the same five, with 0.37 eV in a value and 0.16 eV in a change. The barrier for electrons did worse than predicting no change, with a mean error of 1.2 eV on six junctions, whose values were derived from valence offsets and gaps, or from tunnelling fits that their authors call underestimates (Kim et al., 2017 and 2019; Cho et al., 2021). Alloys and the gaps are unchecked.", "properties": {"barrier for holes": {"bar": "missed, with too few cases, an error in a change of 0.43 eV, against a bar of 0.35 and 0.73 for predicting no change, and an error in a value of 0.58 eV, against a bar of 0.17", "least_change_taken_as_resolved": "0.75 eV"}}, "failed": {"barrier for electrons": "an error in a change of 0.83 eV, against a bar of 0.13 and 0.27 for predicting no change"}}, "warnings": "An alloy is one small ordered cell, the interfaces are undoped, and the atoms don't vibrate. Whether a layer could be grown, or would relax its strain, separate or take another structure, is untested. Each bulk layer keeps a centre of inversion, so a ferroelectric is calculated unpolarised. The superlattice's free planes can polarise. In five junctions with a titanate, barring their moves in the plane changed the r²SCAN line-up by up to 0.05 eV. Relaxed in the DFT code's r²SCAN, eleven alloys' lattice constants lay from 0.1% below to 0.8% above the interpolated ones, so an alloy's strains can be out by that much. Two B cations in equal amounts are in rock-salt order, whose gap may be far from a random alloy's. The layers share an AO plane at one interface and a BO₂ plane at the other, and the barriers are the mean of the two. Those planes leave no charge even where the cations' valences differ, so any electron gas is left out.", "definitions": "The barrier for electrons is the second layer's conduction edge less the first's, and that for holes is the first's valence edge less the second's. Of the four methods, the last is the result, and the only one that the check against measurements speaks of. The substrate only sets the lattice in the plane. Strain is positive under tension, against a lattice that in an alloy is interpolated linearly between calculated ones.", "barriers_from_the_first_layer_into_the_second_eV": {"r²SCAN": {"electrons": -1.094, "holes": -0.818}, "HSE06": {"electrons": -1.061, "holes": -1.177}, "dielectric-dependent hybrid": {"electrons": -1.293, "holes": -1.445}, "that hybrid with spin–orbit coupling": {"electrons": -1.318, "holes": -1.452}}, "calculated_alignment": "straddling (type I)", "layers": [{"material": "SrSn₀.₅Ti₀.₅O₃", "is_an_ordered_model_of_an_alloy": true, "strains_along_the_cell_vectors_in_the_plane_percent": [-1.76, -1.76], "principal_strains_in_the_plane_percent": [-1.76, -1.76], "strain_along_the_growth_percent": 1.92, "mean_bonds_A": {"Sn–O": 2.041, "Ti–O": 1.953}, "mean_B_O_B_angles_degrees": {"in the plane": 160.3, "across the plane": 180.0}, "electronic_permittivity_r2scan": 4.53, "share_of_exact_exchange": 0.221, "orbitals_of_the_edges_r2scan": {"valence": {"O 2p": 0.997}, "conduction": {"O 2s": 0.096, "O 2p": 0.072, "Sn 5s": 0.183, "Ti 3d": 0.643}}, "gap_eV": {"r²SCAN": 3.704, "HSE06": 4.837, "dielectric-dependent hybrid": 5.309, "that hybrid with spin–orbit coupling": 5.305}, "structure_before_relaxing_A": {"symbols": ["O", "O", "O", "O", "O", "O", "O", "O", "O", "O", "O", "O", "Sn", "Ti", "Ti", "Sn", "Sr", "Sr", "Sr", "Sr"], "cell": [[5.524, 0.0, 0.0], [0.0, 5.524, 0.0], [0.0, 0.0, 8.038215]], "positions": [[1.2429, 1.5191, -0.200933], [4.0049, 1.2429, 0.200933], [1.5191, 4.2811, -0.200933], [4.2811, 4.0049, 0.200933], [0.27623, 0.0, 2.009554], [2.48577, 2.762, 2.009554], [1.5191, 1.2429, 4.220041], [4.2811, 1.5191, 3.818174], [1.2429, 4.0049, 4.220041], [4.0049, 4.2811, 3.818174], [-0.27623, 0.0, 6.028661], [3.03823, 2.762, 6.028661], [0.0, 0.0, 0.0], [2.762, 2.762, 0.0], [0.0, 0.0, 4.019108], [2.762, 2.762, 4.019108], [2.762, 0.0, 2.009554], [0.0, 2.762, 2.009554], [2.762, 0.0, 6.028661], [0.0, 2.762, 6.028661]]}, "structure_after_relaxing_A": {"symbols": ["O", "O", "O", "O", "O", "O", "O", "O", "O", "O", "O", "O", "Sn", "Ti", "Ti", "Sn", "Sr", "Sr", "Sr", "Sr"], "cell": [[5.524, 0.0, 0.0], [0.0, 5.524, 0.0], [-0.000105, 3.9e-05, 8.105382]], "positions": [[1.173847, 1.653649, 8.105172], [3.870266, 1.173962, 1.5e-05], [1.653629, 4.350077, 8.105368], [4.350047, 3.87039, 0.00021], [0.000401, 0.000408, 2.068206], [2.761546, 2.761611, 1.984485], [1.587995, 1.10841, 4.052901], [4.415682, 1.588057, 4.052676], [1.108213, 3.935982, 4.052706], [3.9359, 4.415629, 4.052481], [5.523494, -0.000369, 6.037176], [2.762349, 2.762428, 6.120897], [-0.0, -0.0, -0.0], [2.762, 2.762, 0.0], [-5.3e-05, 2e-05, 4.052691], [2.761947, 2.76202, 4.052691], [2.761871, 6.5e-05, 2.026402], [7.7e-05, 2.761955, 2.026289], [2.762024, -2.6e-05, 6.07898], [-0.000182, 2.762084, 6.079093]]}}, {"material": "Sr₀.₅Pb₀.₅TiO₃", "is_an_ordered_model_of_an_alloy": true, "strains_along_the_cell_vectors_in_the_plane_percent": [-0.36, -0.36], "principal_strains_in_the_plane_percent": [-0.36, -0.36], "strain_along_the_growth_percent": 0.46, "mean_bonds_A": {"Ti–O": 1.961}, "mean_B_O_B_angles_degrees": {"in the plane": 172.2, "across the plane": 179.9}, "electronic_permittivity_r2scan": 6.53, "share_of_exact_exchange": 0.153, "orbitals_of_the_edges_r2scan": {"valence": {"O 2p": 0.734, "Pb 6s": 0.264}, "conduction": {"Ti 3d": 0.994}}, "gap_eV": {"r²SCAN": 1.791, "HSE06": 2.598, "dielectric-dependent hybrid": 2.571, "that hybrid with spin–orbit coupling": 2.535}, "structure_before_relaxing_A": {"symbols": ["O", "O", "O", "O", "O", "O", "O", "O", "O", "O", "O", "O", "Ti", "Ti", "Ti", "Ti", "Sr", "Pb", "Sr", "Pb"], "cell": [[5.524, 0.0, 0.0], [0.0, 5.524, 0.0], [0.0, 0.0, 7.857019]], "positions": [[1.2429, 1.5191, -0.196435], [4.0049, 1.2429, 0.196435], [1.5191, 4.2811, -0.196435], [4.2811, 4.0049, 0.196435], [0.276186, 0.0, 1.964255], [2.485814, 2.762, 1.964255], [1.5191, 1.2429, 4.124945], [4.2811, 1.5191, 3.732074], [1.2429, 4.0049, 4.124945], [4.0049, 4.2811, 3.732074], [-0.276186, 0.0, 5.892764], [3.038186, 2.762, 5.892764], [0.0, 0.0, 0.0], [2.762, 2.762, 0.0], [0.0, 0.0, 3.928509], [2.762, 2.762, 3.928509], [2.762, 0.0, 1.964255], [0.0, 2.762, 1.964255], [2.762, 0.0, 5.892764], [0.0, 2.762, 5.892764]]}, "structure_after_relaxing_A": {"symbols": ["O", "O", "O", "O", "O", "O", "O", "O", "O", "O", "O", "O", "Ti", "Ti", "Ti", "Ti", "Sr", "Pb", "Sr", "Pb"], "cell": [[5.524, 0.0, 0.0], [0.0, 5.524, 0.0], [0.0, -0.000432, 7.875706]], "positions": [[1.302076, 1.459472, 7.873967], [4.034613, 1.272602, 0.001596], [1.489387, 4.250966, 7.87411], [4.221924, 4.064096, 0.00174], [0.002323, -0.000108, 1.968927], [2.759431, 2.761892, 1.968927], [1.489387, 1.272387, 3.93945], [4.221924, 1.459688, 3.936113], [1.302076, 4.06388, 3.939593], [4.034613, 4.251182, 3.936257], [5.521677, -0.000324, 5.90678], [2.764569, 2.761676, 5.90678], [-0.0, 0.0, 0.0], [2.762, 2.762, -0.0], [-0.0, -0.000216, 3.937853], [2.762, 2.761784, 3.937853], [2.762085, -0.000108, 1.968927], [0.00027, 2.761892, 1.968927], [2.761915, -0.000324, 5.90678], [-0.00027, 2.761676, 5.90678]]}}], "superlattice": {"thicknesses_A": {"Sr₀.₅Pb₀.₅TiO₃": 21.7, "SrSn₀.₅Ti₀.₅O₃": 26.3}, "atoms_held": [1, 3, 6, 8, 11, 14, 17, 20, 23, 26, 29, 31, 34, 36, 39, 42, 45, 48, 51, 53, 56, 59, 63, 66, 70, 73, 76, 79, 82, 85, 89, 92, 95, 98, 102, 105, 108, 111, 115, 118], "structure_before_relaxing_A": {"symbols": ["O", "O", "O", "O", "O", "O", "O", "O", "O", "O", "O", "O", "O", "O", "O", "O", "O", "O", "O", "O", "O", "O", "O", "O", "O", "O", "O", "O", "O", "O", "O", "O", "O", "Ti", "Ti", "Ti", "Ti", "Ti", "Ti", "Ti", "Ti", "Ti", "Ti", "Ti", "Sr", "Sr", "Sr", "Pb", "Pb", "Pb", "Sr", "Sr", "Pb", "Pb", "Pb", "O", "O", "O", "O", "O", "O", "O", "O", "O", "O", "O", "O", "O", "O", "O", "O", "O", "O", "O", "O", "O", "O", "O", "O", "O", "O", "O", "O", "O", "O", "O", "O", "O", "O", "O", "O", "O", "O", "O", "Sn", "Sn", "Sn", "Ti", "Ti", "Ti", "Ti", "Ti", "Ti", "Ti", "Sn", "Sn", "Sn", "Sr", "Sr", "Sr", "Sr", "Sr", "Sr", "Sr", "Sr", "Sr", "Sr", "Sr", "Sr", "Sr"], "cell": [[5.524, 0.0, 0.0], [0.0, 5.524, 0.0], [-0.000341, -0.001061, 48.000683]], "positions": [[1.301735, 1.458843, 47.998944], [1.302076, 1.459472, 7.873967], [1.302076, 1.45904, 15.749673], [4.034613, 1.27217, 7.877302], [4.034613, 1.271738, 15.753008], [1.489046, 4.250337, 47.999087], [1.489387, 4.250966, 7.87411], [1.489387, 4.250534, 15.749816], [4.221924, 4.063664, 7.877446], [4.221924, 4.063232, 15.753152], [0.002323, 5.523892, 1.968927], [0.002323, 5.52346, 9.844633], [0.002323, 5.523028, 17.720339], [2.759431, 2.761892, 1.968927], [2.759431, 2.76146, 9.844633], [2.759431, 2.761028, 17.720339], [1.489387, 1.272387, 3.93945], [1.489387, 1.271955, 11.815156], [1.489387, 1.271523, 19.690862], [4.221924, 1.459688, 3.936113], [4.221924, 1.459256, 11.811819], [4.221924, 1.458824, 19.687525], [1.302076, 4.06388, 3.939593], [1.302076, 4.063448, 11.815299], [1.302076, 4.063016, 19.691005], [4.034613, 4.251182, 3.936257], [4.034613, 4.25075, 11.811963], [4.034613, 4.250318, 19.687669], [5.521677, 5.523676, 5.90678], [5.521677, 5.523244, 13.782486], [2.764569, 2.761676, 5.90678], [2.764569, 2.761244, 13.782486], [2.764569, 2.760812, 21.658192], [0.0, -0.0, -0.0], [0.0, 5.523568, 7.875706], [0.0, 5.523136, 15.751412], [2.762, 2.761568, 7.875706], [2.762, 2.761136, 15.751412], [0.0, 5.523784, 3.937853], [0.0, 5.523352, 11.813559], [0.0, 5.52292, 19.689265], [2.762, 2.761784, 3.937853], [2.762, 2.761352, 11.813559], [2.762, 2.76092, 19.689265], [2.762085, 5.523892, 1.968927], [2.762085, 5.52346, 9.844633], [2.762085, 5.523028, 17.720339], [0.00027, 2.761892, 1.968927], [0.00027, 2.76146, 9.844633], [0.00027, 2.761028, 17.720339], [2.761915, 5.523676, 5.90678], [2.761915, 5.523244, 13.782486], [5.52373, 2.761676, 5.90678], [5.52373, 2.761244, 13.782486], [5.52373, 2.760812, 21.658192], [1.173926, 1.652432, 23.684327], [1.173821, 1.652471, 31.789709], [1.173716, 1.65251, 39.895091], [3.87024, 1.172784, 23.684552], [3.870135, 1.172823, 31.789934], [3.87003, 1.172862, 39.895316], [3.870266, 1.173962, 1.5e-05], [1.653708, 4.34886, 23.684523], [1.653603, 4.348899, 31.789905], [1.653498, 4.348938, 39.895287], [4.350021, 3.869212, 23.684747], [4.349916, 3.869251, 31.790129], [4.349811, 3.86929, 39.895511], [4.350047, 3.87039, 0.00021], [0.000375, 5.52323, 25.752743], [0.00027, -0.000731, 33.858125], [0.000165, -0.000692, 41.963507], [2.76152, 2.760433, 25.669022], [2.761415, 2.760472, 33.774404], [2.76131, 2.760511, 41.879786], [1.587969, 1.107232, 27.737438], [1.587864, 1.107271, 35.84282], [1.587759, 1.10731, 43.948202], [4.415656, 1.586879, 27.737213], [4.415551, 1.586918, 35.842595], [4.415446, 1.586957, 43.947977], [1.108187, 3.934804, 27.737243], [1.108082, 3.934843, 35.842625], [1.107977, 3.934882, 43.948007], [3.935874, 4.414451, 27.737018], [3.935769, 4.41449, 35.8424], [3.935664, 4.414529, 43.947782], [5.523573, 5.522414, 21.616331], [5.523468, 5.522453, 29.721713], [5.523363, 5.522492, 37.827095], [5.523258, 5.522531, 45.932477], [2.762323, 2.76125, 29.805434], [2.762218, 2.761289, 37.910816], [2.762113, 2.761328, 46.016198], [-2.6e-05, 5.522822, 23.684537], [-0.000131, 5.522861, 31.789919], [-0.000236, 5.5229, 39.895301], [2.761974, 2.760822, 23.684537], [2.761869, 2.760861, 31.789919], [2.761764, 2.7609, 39.895301], [2.762, 2.762, -0.0], [-7.9e-05, 5.522842, 27.737228], [-0.000184, 5.522881, 35.84261], [-0.000289, 5.52292, 43.947992], [2.761921, 2.760842, 27.737228], [2.761816, 2.760881, 35.84261], [2.761711, 2.76092, 43.947992], [2.761845, 5.522887, 25.710939], [2.76174, 5.522926, 33.816321], [2.761635, 5.522965, 41.921703], [5.1e-05, 2.760777, 25.710826], [-5.4e-05, 2.760816, 33.816208], [-0.000159, 2.760855, 41.92159], [2.762103, 5.522757, 21.658135], [2.761998, 5.522796, 29.763517], [2.761893, 5.522835, 37.868899], [2.761788, 5.522874, 45.974281], [-0.000208, 2.760906, 29.76363], [5.523687, 2.760945, 37.869012], [5.523582, 2.760984, 45.974394]]}, "structure_after_relaxing_A": {"symbols": ["O", "O", "O", "O", "O", "O", "O", "O", "O", "O", "O", "O", "O", "O", "O", "O", "O", "O", "O", "O", "O", "O", "O", "O", "O", "O", "O", "O", "O", "O", "O", "O", "O", "Ti", "Ti", "Ti", "Ti", "Ti", "Ti", "Ti", "Ti", "Ti", "Ti", "Ti", "Sr", "Sr", "Sr", "Pb", "Pb", "Pb", "Sr", "Sr", "Pb", "Pb", "Pb", "O", "O", "O", "O", "O", "O", "O", "O", "O", "O", "O", "O", "O", "O", "O", "O", "O", "O", "O", "O", "O", "O", "O", "O", "O", "O", "O", "O", "O", "O", "O", "O", "O", "O", "O", "O", "O", "O", "O", "Sn", "Sn", "Sn", "Ti", "Ti", "Ti", "Ti", "Ti", "Ti", "Ti", "Sn", "Sn", "Sn", "Sr", "Sr", "Sr", "Sr", "Sr", "Sr", "Sr", "Sr", "Sr", "Sr", "Sr", "Sr", "Sr"], "cell": [[5.524, 0.0, 0.0], [0.0, 5.524, 0.0], [-0.000341, -0.001061, 48.000683]], "positions": [[1.298235, 1.453376, 47.956992], [1.302076, 1.459472, 7.873967], [1.302118, 1.456794, 15.748369], [4.034613, 1.27217, 7.877302], [4.036755, 1.271513, 15.749756], [1.469172, 4.230936, 47.953572], [1.489387, 4.250966, 7.87411], [1.48725, 4.250744, 15.749202], [4.221924, 4.063664, 7.877446], [4.222056, 4.065544, 15.751924], [0.006201, 5.512527, 1.947844], [0.002323, 5.52346, 9.844633], [0.000471, 5.524947, 17.719101], [2.759109, 2.769355, 1.942455], [2.759431, 2.76146, 9.844633], [2.761164, 2.758939, 17.714957], [1.50399, 1.265702, 3.920382], [1.489387, 1.271955, 11.815156], [1.487078, 1.276646, 19.682442], [4.235165, 1.474297, 3.915561], [4.221924, 1.459256, 11.811819], [4.214152, 1.453733, 19.680427], [1.296628, 4.055347, 3.925324], [1.302076, 4.063448, 11.815299], [1.309736, 4.068657, 19.676901], [4.027129, 4.261906, 3.919108], [4.034613, 4.25075, 11.811963], [4.036925, 4.245961, 19.679015], [5.521945, 5.5267, 5.89703], [5.521677, 5.523244, 13.782486], [2.766901, 2.762034, 5.896914], [2.764569, 2.761244, 13.782486], [2.762141, 2.764589, 21.67462], [0.011806, 0.025815, -0.055713], [-0.0, 5.523568, 7.875706], [-0.000204, 5.523447, 15.740769], [2.762, 2.761568, 7.875706], [2.762276, 2.760803, 15.760067], [0.002834, 5.533294, 3.910185], [0.0, 5.523352, 11.813559], [0.000118, 5.523265, 19.667278], [2.764742, 2.768437, 3.928446], [2.762, 2.761352, 11.813559], [2.761756, 2.761632, 19.70667], [2.767988, 5.533495, 1.942507], [2.762085, 5.52346, 9.844633], [2.761811, 5.52304, 17.714961], [0.010107, 2.788821, 1.9534], [0.00027, 2.76146, 9.844633], [7e-05, 2.760907, 17.713029], [2.762266, 5.523689, 5.898047], [2.761915, 5.523244, 13.782486], [5.524124, 2.763723, 5.898483], [5.52373, 2.761244, 13.782486], [5.523507, 2.761516, 21.638762], [1.178534, 1.651437, 23.703547], [1.173821, 1.652471, 31.789709], [1.172988, 1.656615, 39.902689], [3.860624, 1.166669, 23.689191], [3.870135, 1.172823, 31.789934], [3.868575, 1.172221, 39.904104], [4.046673, 1.279152, -0.036012], [1.662844, 4.355472, 23.694543], [1.653603, 4.348899, 31.789905], [1.657727, 4.352277, 39.901368], [4.345304, 3.870905, 23.706721], [4.349916, 3.869251, 31.790129], [4.353074, 3.867502, 39.903262], [4.219866, 4.062103, -0.043745], [-0.000978, 5.525945, 25.758669], [0.00027, -0.000731, 33.858125], [0.003426, 0.000479, 41.978878], [2.762881, 2.758223, 25.674444], [2.761415, 2.760472, 33.774404], [2.762007, 2.765712, 41.894917], [1.586891, 1.108071, 27.742521], [1.587864, 1.107271, 35.84282], [1.593835, 1.104653, 43.975478], [4.414884, 1.58633, 27.74377], [4.415551, 1.586918, 35.842595], [4.425976, 1.59487, 43.974807], [1.108907, 3.935614, 27.739789], [1.108082, 3.934843, 35.842625], [1.105586, 3.93647, 43.981465], [3.936982, 4.413463, 27.740635], [3.935769, 4.41449, 35.8424], [3.935991, 4.424599, 43.976034], [5.525098, 5.519774, 21.635636], [5.524247, 5.521825, 29.723475], [5.523363, 5.522492, 37.827095], [5.521963, 5.528116, 45.985823], [2.761643, 2.76212, 29.80785], [2.762218, 2.761289, 37.910816], [2.767133, 2.757255, 46.023226], [-0.000133, 5.523178, 23.693287], [-0.000131, 5.522861, 31.789919], [0.001046, 5.523982, 39.904682], [2.761816, 2.761425, 23.691336], [2.761869, 2.760861, 31.789919], [2.762675, 2.762278, 39.900395], [2.777194, 2.78331, -0.020025], [-0.000323, 5.523085, 27.741958], [-0.000184, 5.522881, 35.84261], [0.002914, 5.527588, 43.975519], [2.761837, 2.760737, 27.74085], [2.761816, 2.760881, 35.84261], [2.76567, 2.764078, 43.963614], [2.762289, 5.523315, 25.715796], [2.76174, 5.522926, 33.816321], [2.764025, 5.524945, 41.939527], [1.5e-05, 2.760635, 25.719956], [-5.4e-05, 2.760816, 33.816208], [0.002535, 2.763956, 41.940709], [2.761954, 5.523137, 21.623425], [2.762217, 5.522887, 29.765653], [2.761893, 5.522835, 37.868899], [2.769491, 5.530253, 46.031281], [0.000281, 2.761146, 29.766008], [5.523687, 2.760945, 37.869012], [5.532801, 2.772109, 46.037721]]}}, "run_times": ["r²SCAN relaxation of a strained layer in the DFT code, 4 runs (20 atoms): 28 to 63 s each on 16 vCPUs (AMD EPYC, Intel Xeon).", "r²SCAN bands and permittivity of a strained layer in the DFT code, 2 runs (20 atoms): 72 to 90 s each on 16 vCPUs (AMD EPYC).", "r²SCAN, HSE06, dielectric-dependent hybrid and spin–orbit levels of a strained layer in the DFT code, 2 runs (20 atoms): 105 to 252 s each on 16 vCPUs (AMD EPYC).", "r²SCAN relaxation of the superlattice (120 atoms): 150 s on 16 vCPUs (AMD EPYC)."]}